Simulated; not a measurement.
{"property": "hyperfine couplings of a paramagnetic defect, as ESR and ENDOR would see them", "host": "β-Ga₂O₃", "formula": "Ga2O3", "defect": "Re on a site of Ga", "symbol": "Re_Ga", "charge": 2, "spin_S": "1", "lies_on": "site 2 of Ga's 2 kinds (6 O at a mean 2.00 Å in the crystal)", "method": "Every coupling is calculated by DFT, and not measured, in the plane-wave PAW program VASP 6.6.1 (a patched build), with the tensors as in Szász, Hornos, Marsman and Gali (Phys. Rev. B 88, 075202). Each is under its method's name: the screened hybrid HSE06; DD-PBE0, an unscreened hybrid with a share of 1/ε∞ = 0.265 of exact exchange (with ε∞ from r²SCAN in our DFT code); the meta-GGA r²SCAN; or the GGA PBEsol. With less exact exchange a trapped carrier tends to spread further. The cell has 170 sites, on r²SCAN's lattice from our DFT code, with the Γ point alone, a cutoff of 405 eV and the PAW files Ga_d_GW, O and Re_pv. The starting structure and the spin came from an earlier search over sites, shapes and spins, in r²SCAN and HSE06 in our DFT code. HSE06 relaxed it at that spin, aiming at forces under 0.05 eV/Å. Each method was then made self-consistent at that one structure and spin, from HSE06's orbitals. The contact term includes VASP's perturbative term for the core's polarisation at O and Re, which VASP finds with a GGA's potential in every method. It leaves out the frozen core's polarisation at Ga. No quadrupole coupling is given for Re, as the field gradient there depends too much on the PAW file or on spin–orbit coupling. No zero-field splitting is given, since this method can't give one for spins on heavier atoms or on separate anions. The calculation is scalar-relativistic, with no spin–orbit coupling, and so has no g shift and no orbital term. It has no vibrations either. Nuclear spins, moments and abundances are from EasySpin's table, after Stone (IAEA INDC(NDS)-0658 and 0650).", "lab_check": "For transition-metal guests' own nuclei, the method missed its check against 28 measured couplings: HSE06's median error in a coupling's size was 39%, with 8 within 30%. DD-PBE0's was 39%, r²SCAN's 51% and PBEsol's 48%. Even the 16 d³ and d⁵ ions of V to Fe, which have little orbital moment, were all too small in size in HSE06, by 30 to 57%. The 5 d⁷ and d⁸ ions of Co, Ni and Cu, whose orbital term is left out, were all too large, by 15 to 216%. For nuclei other than transition-metal guests' own, the method passed its check against 73 measured couplings of 45 centres: HSE06's median error in a coupling's size was 7%, with 65 within 30%. DD-PBE0's was 7%, r²SCAN's 10% and PBEsol's 19%. HSE06's median error in 16 measured quadrupole couplings' sizes was 8%, and 58 of 71 centres had the point group of their source's model. Signs weren't checked, and many of the measured values were read from abstracts or from others' tables. Another 8 measured centres have no finished calculation.", "known_error": "In tests in HSE06 on a few centres, the largest coupling of the atom with the most spin changed by up to 7% in a cell twice as large (5 centres, in SiC, AlN, Si₃N₄ and HfO₂), by up to 3% with a higher cutoff and finer grids (9 centres), and by under 1% when relaxed further (10). In the first two of those tests, weaker couplings changed by up to 11% and 6%. All of those were at the Γ point. For five more centres in smaller cells of InGaZnO₄, In₂O₃ and ZnO, three of them at a mean-value point, the higher cutoff and finer grids changed none by over 4%. In narrower gaps the spin reaches further, and the errors are larger: for Se⁺ in Si, in PBEsol, 512 sites on a mesh changed the nearest Si's coupling by about 20%, and a weaker one by over a factor of two. Each PAW file was tested on a few small radicals or free ions, against all-electron X2C in PySCF in the same functional, with the coupling's operator by our own code. Each isotope below has VASP's error in a for the worst test with s-like spin, and for the worst with pure p or d spin, whose a comes from polarisation alone, where there was such a test. Those errors are percentages of the all-electron HSE06 value, and a positive one lies on the side away from zero. With p or d spin, much of r²SCAN's and PBEsol's difference from HSE06 in a is this error in the core's treatment, so b and the atoms' spins compare the functionals more fairly. The field gradients weren't tested in that way. Quadrupole couplings of B, Zn, Ga, Ge and In may be somewhat off. Searching 47 defects again, with three times the random moves, found a state that was over 0.1 eV lower at 5 of their 154 stable charges (3%), all in oxides.", "definitions": "Couplings are for H = S·A·I, with the state's whole spin S, and include the sign of the isotope's magnetic moment. The isotropic part a is the contact term. The axial part b is half of the dipolar principal value of largest size, so an axial tensor has a + 2b along its axis and a − b across it. At g = 2, 28.0 MHz splits a line by 1 mT. Vzz is the electric field gradient's principal value of largest size, and η is |Vxx − Vyy|/|Vzz|. In the methods other than HSE06, b and Vzz are from the principal values whose axes lie nearest to HSE06's. An atom's spin is the net spin, in electrons, of all the space that is nearer to it than to any other atom, so a vacancy's is shared among its neighbours. The parts by angular momentum are those within its PAW sphere, which misses much of a diffuse orbital and can take in some of a neighbour's. Places are in Å from the defect's middle. They and the axes are in the Cartesian frame of the primitive cell below. A small v is a vacancy.", "notes": ["Spin lies in the d shell of Re. Except in high-spin d⁵ and octahedral d³, the missing orbital term can change its couplings by up to a factor of three, or even their sign.", "No a is given for Re. ", "Re's b may be too large, through its PAW file."], "structure_in_HSE06": {"in_words": "One Re lies on a 6-fold site of Ga, with 6 O at 1.88 to 2.05 Å.", "atoms_as_element_x_y_z_spin": ["Re 0.00 0.00 0.00 1.51", "O 0.28 -1.44 -1.19 0.04", "O -1.90 0.04 -0.34 0.06", "O 1.88 0.00 0.58 0.04", "O 0.30 1.54 -1.20 0.13", "O -0.19 1.47 1.36 0.04", "O -0.17 -1.50 1.39 0.07"]}, "spin_on_all_atoms_by_element": {"HSE06": {"Ga": 0.06, "O": 0.43, "Re": 1.51}, "DD-PBE0": {"Ga": 0.06, "O": 0.43, "Re": 1.51}, "r²SCAN": {"Ga": 0.07, "O": 0.46, "Re": 1.47}, "PBEsol": {"Ga": 0.09, "O": 0.53, "Re": 1.38}}, "isotopes": {"¹⁸⁷Re": {"I": "5/2", "γ/2π_MHz/T": 9.817, "Q_barn": 2.07, "natural_abundance_percent": 62.6, "tests_on_radicals": {"with pure d spin": {"all_electron_a_in_HSE06_MHz": -1908, "VASP's_error_percent": {"HSE06": -3, "r²SCAN": 2, "PBEsol": 18}}}}, "⁶⁹Ga": {"I": "3/2", "γ/2π_MHz/T": 10.248, "Q_barn": 0.171, "natural_abundance_percent": 60.108, "tests_on_radicals": {"with s-like spin": {"all_electron_a_in_HSE06_MHz": 1783, "VASP's_error_percent": {"HSE06": -1, "r²SCAN": -3, "PBEsol": 0}}, "with pure p spin": {"all_electron_a_in_HSE06_MHz": -310, "VASP's_error_percent": {"HSE06": 22, "r²SCAN": 31, "PBEsol": 5}}, "VASP's_error_in_b_in_HSE06_percent": -2}}, "¹⁷O": {"I": "5/2", "γ/2π_MHz/T": -5.774, "Q_barn": -0.0256, "natural_abundance_percent": 0.038, "tests_on_radicals": {"with s-like spin": {"all_electron_a_in_HSE06_MHz": -275, "VASP's_error_percent": {"HSE06": 3, "r²SCAN": 15, "PBEsol": 6}}, "with pure p spin": {"all_electron_a_in_HSE06_MHz": -58.8, "VASP's_error_percent": {"HSE06": 5, "r²SCAN": 69, "PBEsol": 19}}, "VASP's_error_in_b_in_HSE06_percent": 2}}}, "about_the_shells": "No symmetry was imposed on the runs. The approximate point group has those of the crystal's operations that keep the nearby atoms within 0.07 Å (0.2 Å in a flexible network, if its bonds match), and the main spins and their couplings within 15%, in HSE06 or on a mesh if one was run. Spins and tensors are averaged over it, since the supercell and its k-point often have less symmetry than the defect. Where they split like nuclei by more than that, the group found is too low. A shell is the nuclei of one element that lie about as far from the defect's middle and whose principal values match within about 5% of the largest, by symmetry or by chance. Its values are their mean, and its place, neighbours and axis are those of one of them. Only the defect's own atoms, those with the most spin and the most strongly coupled are given, and none that lies nearly as close to the defect's image in the next cell. The values are for one frozen structure, whose spin can be gathered on fewer atoms than ESR finds. A real centre that hops or tunnels between like distortions shows their average, and one on another of the host's sites may differ.", "approximate_point_group": "C1", "shells": [{"nucleus": "¹⁸⁷Re", "count": 1, "role": "the defect's own and the one with the most spin in HSE06", "place_Å": "0.00 0.00 0.00", "neighbours": "6 O at 1.88 to 2.05 Å", "spin_on_each_atom": {"HSE06": 1.506, "DD-PBE0": 1.51, "r²SCAN": 1.467, "PBEsol": 1.378}, "spin_in_its_sphere_in_HSE06": {"s": 0.017, "p": 0.014, "d": 1.56}, "axial_b_MHz": {"HSE06": 120, "DD-PBE0": 121, "r²SCAN": 107, "PBEsol": 111}, "axis_of_b_in_HSE06": "0.11 0.71 -0.69"}, {"nucleus": "⁶⁹Ga", "count": 1, "place_Å": "-0.01 -3.13 0.04", "from_the_nearest_atom_with_the_most_spin_Å": 3.13, "neighbours": "6 O at 1.90 to 2.12 Å", "spin_on_each_atom": {"HSE06": 0.013, "DD-PBE0": 0.012, "r²SCAN": 0.015, "PBEsol": 0.018}, "spin_in_its_sphere_in_HSE06": {"s": 0.007, "p": 0.006, "d": 0.002}, "isotropic_a_MHz": {"HSE06": 65.4, "DD-PBE0": 64.0, "r²SCAN": 82.1, "PBEsol": 102}, "axial_b_MHz": {"HSE06": 2.22, "DD-PBE0": 2.22, "r²SCAN": 2.29, "PBEsol": 2.56}, "principal_values_in_HSE06_MHz": [69.8, 63.2, 63.1], "axis_of_b_in_HSE06": "0.04 0.99 -0.11", "quadrupole_coupling_eQVzz/h_MHz": {"HSE06": 17.5, "DD-PBE0": 17.6, "r²SCAN": 16.8, "PBEsol": 16.6}, "η_in_HSE06": 0.66}, {"nucleus": "⁶⁹Ga", "count": 1, "place_Å": "0.00 3.14 -0.03", "from_the_nearest_atom_with_the_most_spin_Å": 3.14, "neighbours": "6 O at 1.90 to 2.18 Å", "spin_on_each_atom": {"HSE06": 0.011, "DD-PBE0": 0.011, "r²SCAN": 0.013, "PBEsol": 0.015}, "spin_in_its_sphere_in_HSE06": {"s": 0.007, "p": 0.005, "d": 0.001}, "isotropic_a_MHz": {"HSE06": 62.6, "DD-PBE0": 61.4, "r²SCAN": 77.3, "PBEsol": 96.0}, "axial_b_MHz": {"HSE06": 2.01, "DD-PBE0": 2.01, "r²SCAN": 2.03, "PBEsol": 2.27}, "principal_values_in_HSE06_MHz": [66.6, 60.7, 60.5], "axis_of_b_in_HSE06": "-0.02 1.00 0.03", "quadrupole_coupling_eQVzz/h_MHz": {"HSE06": 12.4, "DD-PBE0": 12.5, "r²SCAN": 11.9, "PBEsol": 11.8}, "η_in_HSE06": 0.71}, {"nucleus": "⁶⁹Ga", "count": 1, "place_Å": "1.78 -1.55 2.12", "from_the_nearest_atom_with_the_most_spin_Å": 3.18, "neighbours": "6 O at 1.90 to 2.19 Å", "spin_on_each_atom": {"HSE06": 0.008, "DD-PBE0": 0.008, "r²SCAN": 0.009, "PBEsol": 0.012}, "spin_in_its_sphere_in_HSE06": {"s": 0.005, "p": 0.004, "d": 0.001}, "isotropic_a_MHz": {"HSE06": 44.9, "DD-PBE0": 43.9, "r²SCAN": 57.3, "PBEsol": 73.5}, "axial_b_MHz": {"HSE06": 1.65, "DD-PBE0": 1.65, "r²SCAN": 1.7, "PBEsol": 1.9}, "principal_values_in_HSE06_MHz": [48.2, 43.3, 43.1], "axis_of_b_in_HSE06": "0.54 -0.44 0.72", "quadrupole_coupling_eQVzz/h_MHz": {"HSE06": 13.5, "DD-PBE0": 13.6, "r²SCAN": 13.0, "PBEsol": 12.7}, "η_in_HSE06": 0.59}, {"nucleus": "⁶⁹Ga", "count": 1, "place_Å": "-0.12 -1.49 -3.06", "from_the_nearest_atom_with_the_most_spin_Å": 3.41, "neighbours": "4 O at 1.81 to 1.92 Å", "spin_on_each_atom": {"HSE06": 0.008, "DD-PBE0": 0.007, "r²SCAN": 0.009, "PBEsol": 0.01}, "spin_in_its_sphere_in_HSE06": {"s": 0.003, "p": 0.006, "d": 0.001}, "isotropic_a_MHz": {"HSE06": 31.4, "DD-PBE0": 30.8, "r²SCAN": 38.9, "PBEsol": 43.2}, "axial_b_MHz": {"HSE06": 2.12, "DD-PBE0": 2.11, "r²SCAN": 2.26, "PBEsol": 2.48}, "principal_values_in_HSE06_MHz": [35.7, 29.4, 29.2], "axis_of_b_in_HSE06": "0.34 0.16 0.93", "quadrupole_coupling_eQVzz/h_MHz": {"HSE06": 32.8, "DD-PBE0": 33.0, "r²SCAN": 31.5, "PBEsol": 31.1}, "η_in_HSE06": 0.15}, {"nucleus": "⁶⁹Ga", "count": 1, "place_Å": "-0.12 1.56 -3.02", "from_the_nearest_atom_with_the_most_spin_Å": 3.4, "neighbours": "4 O at 1.82 to 1.87 Å", "spin_on_each_atom": {"HSE06": 0.007, "DD-PBE0": 0.006, "r²SCAN": 0.008, "PBEsol": 0.009}, "spin_in_its_sphere_in_HSE06": {"s": 0.003, "p": 0.004, "d": 0.002}, "isotropic_a_MHz": {"HSE06": 26.3, "DD-PBE0": 25.7, "r²SCAN": 32.2, "PBEsol": 37.4}, "axial_b_MHz": {"HSE06": 1.87, "DD-PBE0": 1.86, "r²SCAN": 1.94, "PBEsol": 2.12}, "principal_values_in_HSE06_MHz": [30.0, 24.5, 24.2], "axis_of_b_in_HSE06": "0.16 -0.10 0.98", "quadrupole_coupling_eQVzz/h_MHz": {"HSE06": 20.7, "DD-PBE0": 20.8, "r²SCAN": 20.2, "PBEsol": 20.2}, "η_in_HSE06": 0.1}, {"nucleus": "⁶⁹Ga", "count": 1, "place_Å": "-2.95 1.60 -0.65", "from_the_nearest_atom_with_the_most_spin_Å": 3.42, "neighbours": "4 O at 1.81 to 1.90 Å", "spin_on_each_atom": {"HSE06": 0.005, "DD-PBE0": 0.005, "r²SCAN": 0.006, "PBEsol": 0.007}, "spin_in_its_sphere_in_HSE06": {"s": 0.002, "p": 0.004, "d": 0.001}, "isotropic_a_MHz": {"HSE06": 16.6, "DD-PBE0": 16.1, "r²SCAN": 22.8, "PBEsol": 29.3}, "axial_b_MHz": {"HSE06": 1.65, "DD-PBE0": 1.64, "r²SCAN": 1.78, "PBEsol": 1.97}, "principal_values_in_HSE06_MHz": [19.9, 15.0, 14.9], "axis_of_b_in_HSE06": "-0.69 0.72 -0.04", "quadrupole_coupling_eQVzz/h_MHz": {"HSE06": 30.9, "DD-PBE0": 31.0, "r²SCAN": 29.9, "PBEsol": 29.7}, "η_in_HSE06": 0.87}, {"nucleus": "¹⁷O", "count": 1, "place_Å": "0.30 1.54 -1.20", "from_the_nearest_atom_with_the_most_spin_Å": 1.98, "neighbours": "2 Ga at 1.87 to 2.01 Å and 1 Re at 1.98 Å", "spin_on_each_atom": {"HSE06": 0.131, "DD-PBE0": 0.13, "r²SCAN": 0.139, "PBEsol": 0.151}, "spin_in_its_sphere_in_HSE06": {"s": 0.002, "p": 0.077}, "isotropic_a_MHz": {"HSE06": -4.79, "DD-PBE0": -4.87, "r²SCAN": -11.2, "PBEsol": -3.01}, "core's_part_of_a_in_HSE06_MHz": 6.92, "axial_b_MHz": {"HSE06": -6.27, "DD-PBE0": -6.22, "r²SCAN": -6.14, "PBEsol": -6.66}, "principal_values_in_HSE06_MHz": [-17.3, 6.4, -3.44], "axis_of_b_in_HSE06": "0.99 -0.16 0.02", "quadrupole_coupling_eQVzz/h_MHz": {"HSE06": 5.07, "DD-PBE0": 5.07, "r²SCAN": 4.89, "PBEsol": 4.69}, "η_in_HSE06": 0.44}], "agreement_between_methods": {"about": "Each is against HSE06. The overlap is 1 − Σ|s − s′|/Σ(|s| + |s′|) over all atoms, and is 1 where their spins are the same. The counts and the mean are over the shells above that have a principal value of 5 MHz or more in HSE06, and the mean is of the changes' sizes, in the principal value whose axis lies nearest to that of HSE06's largest. DD-PBE0 has nearly HSE06's share of exact exchange in this host, so their agreement is little test.", "DD-PBE0": {"overlap_of_the_atoms'_spins": 1.0, "shells_with_the_same_sign_of_a": "7 of 7", "same_strongest_shell": true, "mean_change_in_the_largest_principal_value_percent": 2}, "r²SCAN": {"overlap_of_the_atoms'_spins": 0.98, "shells_with_the_same_sign_of_a": "7 of 7", "same_strongest_shell": true, "mean_change_in_the_largest_principal_value_percent": 26}, "PBEsol": {"overlap_of_the_atoms'_spins": 0.94, "shells_with_the_same_sign_of_a": "7 of 7", "same_strongest_shell": true, "mean_change_in_the_largest_principal_value_percent": 45}}, "host_crystal": {"space_group": "C2/m", "primitive_cell_Å": ["0.0000 3.0398 0.0000", "-1.3888 0.0000 5.6410", "6.1283 -1.5199 0.0022"], "supercell_matrix": [[-2, -2, -1], [-4, 1, 0], [1, -1, -2]], "nearest_image_Å": 12.6}, "run_times": ["a rough start in PBEsol or PBEsol+U, an HSE06 relaxation, and the couplings in HSE06 and then in the three other methods, in VASP (170 atoms): 13,567 s on 32 vCPUs (Intel Xeon)."]}